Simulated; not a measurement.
{"formula": "C17H13ClO2", "space_group": "P2_1", "property": "spin–orbit splittings at the band edges", "method": {"name": "r²SCAN with spin–orbit coupling", "program": "dft", "known_error": "In our tests on 11 semiconductors with no atom heavier than tellurium, r²SCAN's split-off energies were typically 5% under the measured ones (in Carrier and Wei, arXiv:cond-mat/0403409), while its gaps are usually too narrow, and its spin splittings have had only one test against measurement (Sakano et al., arXiv:1205.3005)."}, "notes": ["The bands, and so the gap, were made self-consistent with spin–orbit coupling, with no atom moved.", "Coordinates of k are in the reciprocal axes of the conventional cell.", "The remaining notes are on the crystal's structure and ground state.", "In a crystal of molecules, the gap in r²SCAN+rVV10 was typically 35 to 45% narrower than by G₀W₀ in our tests."], "values": {"r²SCAN_gap_without_the_coupling_eV": 3.45, "r²SCAN_gap_with_the_coupling_eV": 3.45, "valence_top_at": "zone-boundary point k = (0, 0, 0.5)", "conduction_bottom_at": "near k = (0, 0.33, 0)", "valence_spin_splitting_meV": 0, "valence_spin_splitting_coefficient_α_eV_Å": "under 0.05", "conduction_spin_splitting_meV": 0}, "structure": {"cell": {"a": 7.858, "b": 5.216, "c": 16.07, "beta": 98.08}, "sites": [["C", "2a", -0.0051, -0.0132, 0.3644], ["C", "2a", 0.0473, 0.8169, 0.4302], ["C", "2a", 0.0606, 0.3289, 0.2646], ["C", "2a", 0.0851, 0.5376, 0.8242], ["C", "2a", 0.1155, 0.1606, 0.34], ["C", "2a", 0.1337, 0.7596, 0.9655], ["C", "2a", 0.1812, 0.4959, 0.6808], ["C", "2a", 0.167, 0.5559, 0.9143], ["C", "2a", 0.1962, 0.6537, 0.7596], ["C", "2a", 0.2126, 0.7725, 0.0485], ["C", "2a", 0.2145, 0.8232, 0.4718], ["C", "2a", 0.2804, 0.3636, 0.9471], ["C", "2a", 0.2823, 0.1679, 0.3822], ["C", "2a", 0.3178, 0.3827, 0.6559], ["C", "2a", 0.325, 0.5789, 0.0793], ["C", "2a", 0.3321, 0, 0.4485], ["C", "2a", 0.3609, 0.3739, 0.0296], ["H", "2a", 0.0425, 0.1775, 0.5512], ["H", "2a", 0.0435, 0.9075, 0.941], ["H", "2a", 0.0575, 0.3361, 0.8082], ["H", "2a", 0.1388, 0.5012, 0.2636], ["H", "2a", 0.1879, 0.931, 0.0887], ["H", "2a", 0.2524, 0.6912, 0.5232], ["H", "2a", 0.3078, 0.2655, 0.5997], ["H", "2a", 0.3048, 0.2023, 0.9079], ["H", "2a", 0.3292, 0.688, 0.7866], ["H", "2a", 0.3733, 0.3048, 0.3629], ["H", "2a", 0.4442, 0.4051, 0.6917], ["H", "2a", 0.4489, 0.2242, 0.0549], ["H", "2a", 0.4623, 0.0057, 0.4815], ["O", "2a", 0.0698, 0.1859, 0.1895], ["O", "2a", 0.1139, 0.8968, 0.7405], ["Cl", "2a", 0.4259, 0.5959, 0.1829]], "relaxed_in": "r²SCAN+rVV10", "starting_structure": "a measured one from the Crystallography Open Database"}, "ground_state": {"method": "r²SCAN+rVV10", "program": "dft", "energy_above_hull_meV_per_atom": 239, "magnetic_order": "none"}, "notes_on_the_results": {"notes": ["Without the coupling, neither edge is a threefold level that lies clear of the other bands, so no split-off energy is given.", "Spins at the valence edge: the band's two branches lie within 1 meV of each other. Near the zone-boundary point k = (0, 0, 0.5) they have no splitting that is linear in k, or one with a coefficient under 0.05 eV Å.", "Spins at the conduction edge: the band's two branches lie within 1 meV of each other. The edge is a valley away from the k-points at which time reversal makes them meet, so it has no linear coefficient.", "The remaining notes are on the crystal's structure and ground state.", "Its volume ends 5% smaller than in the measured structure from which it began. The calculation leaves out thermal and zero-point expansion."]}, "run_times": {"this_property": ["r²SCAN single point, 2 runs (66 atoms): 9 s (18 k-points) and 19 s (60 k-points) on 16 vCPUs (AMD EPYC).", "r²SCAN single point with band energies, 2 runs (66 atoms, 18 k-points): 11 s (bands at 14 k-points) and 31 s (bands at 46 k-points) on 16 vCPUs (AMD EPYC).", "r²SCAN+SOC single point with band energies (66 atoms, 18 k-points, with a search for the band edges over many further k-points): 1.8 min on 16 vCPUs (AMD EPYC).", "Together these used 47 vCPU-minutes."]}}